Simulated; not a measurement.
{"formula": "Ca4Nb2O9", "space_group": "P2_1/c", "property": "orbital make-up of the electronic states", "method": {"name": "r²SCAN, with Löwdin's projections of the states", "program": "our DFT code", "known_error": "In our tests on 61 crystals, our DFT code and VASP agreed within 0.05 eV on a centre and 1 point on a share nine times in ten, but another choice of orbitals often changes a share by 10 to 60% of itself, and typically moves a centre by 0.1 eV, or by 0.3 for an early metal's d and 0.7 for a metal's p."}, "notes": ["Our DFT code projects the states on free atoms' orbitals, made orthogonal by Löwdin's method, and our own script averages over energy, so counts and shares are approximate.", "A shell's centre is the mean energy of the middle 80% of its filled states, over all its element's atoms, and its marks are the means around their 10% and 90% points. Its count includes its share of the bonds, so a formally empty shell has one too.", "What a shell has below the lowest energy that is counted, as in the 2s bands of N, O and F, is left out, so its count can be short.", "Energies are from the valence-band top, and states are counted down to −12 eV. A shell may have gaps between its marks, so its centre is a mean and needn't be a level. Weight in a distant band can pull a mark far out, and the centre too.", "The shares of the highest filled and the lowest empty state are means over any states that are degenerate with them. Those within 0.3 eV can differ, since a flatter band nearby can outweigh that state.", "The rest of the states lies in shells that aren't named, such as most elements' outer s, or in no orbital, as between the atoms. Most metals' empty p shells aren't projected on, so their neighbours' counts and shares take in part of that weight.", "The empty d shell of Ca is projected on for the shares, and not for the counts.", "The d shell of Ca is wide enough to take in part of the neighbours' states, so its weight in the filled states can be too high.", "The remaining notes are on the crystal's structure and ground state.", "A crystal with this formula and space group has been made, but this one began from another, predicted structure, and needn't have the same arrangement of atoms.", "In a wide-gap oxide of Ti, V, Nb, Ta, Mo or W, the gap in r²SCAN is typically 0 to 15% below the measured edge of absorption, by our tests."], "values": {"filled_shells": {"Nb 4d": {"electrons_per_atom": 2.6, "centre_eV": -3.24, "lower_mark_eV": -4.2, "upper_mark_eV": -1.9}, "O 2p": {"electrons_per_atom": 5.1, "centre_eV": -1.69, "lower_mark_eV": -3.6, "upper_mark_eV": -0.3}}, "shares_within_0.3_eV_of_the_valence_band_top_percent": {"O 2p": 94, "Ca 3d": 3, "Nb 4d": 1, "the rest": 2}, "shares_within_0.3_eV_of_the_conduction_band_bottom_percent": {"Nb 4d": 73, "O 2p": 19, "Ca 3d": 5, "the rest": 3}, "shares_of_the_highest_filled_state_percent": {"O 2p": 94, "Ca 3d": 4, "the rest": 2}, "shares_of_the_lowest_empty_state_percent": {"Nb 4d": 75, "O 2p": 16, "Ca 3d": 6, "the rest": 4}}, "structure": {"cell": {"a": 7.925, "b": 5.793, "c": 18.387, "beta": 114.97}, "sites": [["Ca", "4e", 0.0777, 0.0687, 0.8338], ["Ca", "4e", 0.1596, 0.005, 0.6656], ["Ca", "4e", 0.2581, 0.5549, 0.0106], ["Ca", "4e", 0.4111, 0.0519, 0.1636], ["Nb", "2a", 0, 0, 0], ["Nb", "2b", 0.5, 0, 0], ["Nb", "4e", 0.3196, 0.517, 0.8308], ["O", "4e", 0.1066, 0.2122, 0.5549], ["O", "4e", 0.1531, 0.0483, 0.3804], ["O", "4e", 0.1466, 0.6665, 0.6001], ["O", "4e", 0.1834, 0.1751, 0.2421], ["O", "4e", 0.207, 0.7058, 0.2793], ["O", "4e", 0.2226, 0.5375, 0.4683], ["O", "4e", 0.4602, 0.1962, 0.9048], ["O", "4e", 0.4679, 0.0444, 0.6969], ["O", "4e", 0.4904, 0.7167, 0.9363]], "relaxed_in": "r²SCAN", "starting_structure": "a calculated one from the Materials Project"}, "ground_state": {"method": "r²SCAN", "program": "our DFT code", "energy_above_hull_meV_per_atom": 15, "magnetic_order": "none"}, "notes_on_the_results": {"notes": ["The remaining notes are on the crystal's structure and ground state.", "The crystal lies 15 meV per atom above another structure of this formula, one from the Materials Project in space group P2_1/c too but with its atoms arranged differently."]}, "run_times": {"this_property": ["Our DFT code, r²SCAN single point with density of states, 2 runs (60 atoms, 60 k-points, 280-point k-mesh for the density of states): 4.8 min each on 16 vCPUs (AMD EPYC).", "Of these, the runs added for the analysis of the shells (methods run: r²SCAN) used 76 vCPU-minutes.", "Of these, the runs added for the analysis of the band edges (methods run: r²SCAN) used 77 vCPU-minutes.", "A calculation may also rest on runs that weren't added for it."]}}